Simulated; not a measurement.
{"formula": "SrLa3MgAlO8", "space_group": "Amm2", "property": "relaxed structure and formation energy", "method": {"name": "r²SCAN", "program": "dft", "known_error": "On oxides and halides in our tests, it missed measured formation enthalpies by 0.07 eV per atom and volumes by 1% on average. Its competing phases and elements may have used any of our builds. Put on one zero, their energies agreed within 0.13 meV per atom in nine of ten, but about one magnetic run in fifty ended in another state."}, "notes": ["A learned potential took the relaxation's first steps, and DFT finished it. No distortion of lower symmetry was looked for, except any that an order of spins or orbitals brings, so the crystal may be unstable against one.", "The hull is built from a list of measured and predicted phases of these elements, in the same method. Most of those were relaxed by a learned potential and then loosely by DFT, which in a few left the potential's cell as it was.", "A label such as La1 counts that element's sites, in the structure's order.", "Our list of phases has no other structure of this formula, so none was compared.", "The relaxed crystal is itself among the listed phases, one from the Materials Project.", "The gap in r²SCAN is typically 20 to 30% too narrow, by our tests."], "values": {"formation_energy_eV_per_atom": -3.459, "energy_above_hull_meV_per_atom": 5, "cohesive_energy_eV_per_atom": 6.43, "band_gap_eV": 3.2, "gap_is_direct": false, "least_direct_gap_eV": 3.29, "density_g_per_cm3": 6.17, "volume_Å3_per_atom": 13.15, "magnetic_order": "none", "dimensions_of_bonding": 3, "is_polar": true, "nearest_neighbours_Å": {"Al–O": 1.85, "Mg–O": 1.98, "La–O": 2.34, "Sr–O": 2.47}, "neighbours": {"Sr": "9 O (1 at 2.47, 4 at 2.65 and 4 at 2.73 Å)", "La1, La2 and La3": "9 O at 2.34 to 2.75 Å", "Mg": "6 O (4 at 1.98, 1 at 2.13 and 1 at 2.27 Å) [MgO₆ octahedron, uneven bonds]", "Al": "6 O (4 at 1.85, 1 at 2.02 and 1 at 2.14 Å) [AlO₆ octahedron, uneven bonds]", "O1": "1 Al at 2.14 Å, 3 La (1 at 2.44 and 2 at 2.73 Å) and 2 Sr at 2.73 Å", "O2": "1 Al at 2.02 Å, 1 Sr at 2.47 Å and 4 La (2 at 2.71 and 2 at 2.72 Å)", "O3": "1 Mg at 2.27 Å and 5 La (1 at 2.36 and 4 at 2.74 Å)", "O4": "1 Mg at 2.13 Å, 3 La (1 at 2.34 and 2 at 2.75 Å) and 2 Sr at 2.73 Å", "O5": "1 Al at 1.85 Å, 1 Mg at 1.98 Å, 3 La (2 at 2.58 and 1 at 2.59 Å) and 1 Sr at 2.65 Å"}, "shortest_distances_of_other_pairs_Å": {"La–Mg": 3.19, "Sr–Mg": 3.21, "La–Al": 3.21, "Sr–Al": 3.26, "La–La": 3.51, "Sr–La": 3.53, "Mg–Al": 3.82}, "lowest_mixture_of_other_formulas": [{"formula": "SrLaAlO4", "space_group": "C2/m", "share_of_atoms": 0.5, "formation_energy_eV_per_atom": -3.449, "structure_is_from": "our own calculations"}, {"formula": "La2O3", "space_group": "P-3m1", "share_of_atoms": 0.357, "formation_energy_eV_per_atom": -3.683, "structure_is_from": "the Materials Project"}, {"formula": "MgO", "space_group": "Fm-3m", "share_of_atoms": 0.143, "formation_energy_eV_per_atom": -2.973, "structure_is_from": "the Materials Project"}], "energy_above_that_mixture_meV_per_atom": 5}, "structure": {"cell": {"a": 5.396, "b": 5.415, "c": 12.601}, "sites": [["Sr", "2a", 0, 0, 0], ["La", "2a", 0, 0, 0.2799], ["La", "2b", 0.5, 0, 0.5041], ["La", "2b", 0.5, 0, 0.7825], ["Mg", "2b", 0.5, 0, 0.1374], ["Al", "2a", 0, 0, 0.6434], ["O", "2a", 0, 0, 0.4734], ["O", "2a", 0, 0, 0.8037], ["O", "2b", 0.5, 0, 0.3171], ["O", "2b", 0.5, 0, 0.968], ["O", "8f", 0.2435, 0.2397, 0.6443]], "relaxed_in": "r²SCAN", "before_relaxation": {"source": "a calculated one from the Materials Project", "space_group": "Amm2", "cell": {"a": 5.437, "b": 5.463, "c": 12.634}, "sites": [["Sr", "2a", 0, 0, 0], ["La", "2a", 0, 0, 0.2807], ["La", "2b", 0.5, 0, 0.5043], ["La", "2b", 0.5, 0, 0.7829], ["Mg", "2b", 0.5, 0, 0.1384], ["Al", "2a", 0, 0, 0.645], ["O", "2a", 0, 0, 0.472], ["O", "2a", 0, 0, 0.8046], ["O", "2b", 0.5, 0, 0.3185], ["O", "2b", 0.5, 0, 0.9673], ["O", "8f", 0.2436, 0.2392, 0.6448]]}}, "notes_on_the_results": {"notes": ["Through its 9 O, Sr shares faces with 5 La, 2 Mg and 2 Al, edges with 4 La, and corners with 4 Sr, 4 La and 1 Al. Through its 9 O, La1 shares faces with 1 Sr, 4 La, 2 Mg and 2 Al, edges with 2 Sr and 2 La, and corners with 8 La and 1 Al. Through its 9 O, La2 shares faces with 4 Sr, 1 La, 2 Mg and 2 Al, edges with 4 La, and corners with 8 La and 1 Mg. Through its 9 O, La3 shares faces with 5 La, 2 Mg and 2 Al, edges with 2 Sr and 2 La, and corners with 4 Sr, 4 La and 1 Mg. Through its 6 O, Mg shares faces with 2 Sr and 6 La, and corners with 2 La and 4 Al. Through its 6 O, Al shares faces with 2 Sr and 6 La, and corners with 1 Sr, 1 La and 4 Mg.", "The formation energy is relative to fcc Sr (ferromagnetic in r²SCAN, unlike the real metal; the moments lower that metal by about 8 meV per Sr atom), double hcp La, hcp Mg, fcc Al and O₂ molecules.", "No moments survive from a start with parallel spins.", "The band gap is indirect, from a point near k = (0.22, 0.17, 0) to the zone-boundary point k = (0, 0, 1). The least direct gap lies at the zone-boundary point k = (0, 0, 1). Here k is in the reciprocal axes of the conventional cell."]}, "run_times": {"relaxation_and_ground_state": ["The learned potential PET-MAD, first guess at the structure, which DFT may not use (14 atoms): 12 s on 4 vCPUs (AMD EPYC).", "r²SCAN single point (14 atoms, 75 k-points, spin-polarised): 19 s on 4 vCPUs (Intel Xeon 6975P-C).", "r²SCAN single point (14 atoms, 200 k-points): 7 s on 16 vCPUs (AMD EPYC).", "r²SCAN relaxation (14 atoms, 75 k-points, 6 steps): 23 s on 4 vCPUs (Intel Xeon 6975P-C).", "r²SCAN single point with band energies, 2 runs (14 atoms, 75 k-points): 17 s (bands at 21 k-points) and 26 s (bands at 63 k-points) on 4 vCPUs (AMD EPYC).", "Together these used 8.3 vCPU-minutes."]}}